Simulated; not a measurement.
{"title": "Solution and diffusion of F in amorphous W₄N", "host": "amorphous W₄N", "guest": "F", "method": "Plane-wave PAW DFT in VASP 6.6.1, as means over periodic cells of 100 to 120 atoms that learned potentials quenched. The learned potential PET-MAD-S 1.6 mapped the guest's sites and hops. r²SCAN chose among them, and relaxed the lowest site and the highest saddle. PBEsol and RPBE are single points on those structures, scaled to their own volumes of the host, and may themselves prefer others. The searches, relaxations and vibrations used 400 eV, the k-point (¼, ¼, ¼), Gaussian smearing of 0.15 eV and, for most elements, cheaper PAW files. The final single points used 500 eV, a shifted 2×2×2 mesh and smearing of 0.1 eV, extrapolated to none, with the files N_GW_new, F_GW_new, W_sv. Atoms were moved without spin. r²SCAN's final run was repeated from starting moments for the glass alone, and for another structure if that or a rough test of its own gained over 0.01 eV. The lower counts, and the other methods have no spin. r²SCAN favours moments, so a few μB in a cell needn't mean that the real glass is magnetic. The potential's own forces on the glass alone were subtracted from it, and we added weak springs against the glass's rearrangements, which it puts too low. Sites and tops were ranked by DFT's single points, less the potential's estimate of their further relaxation, and it also chose the steps of DFT's relaxations. The highest saddle was converged on DFT's forces, has a negative curvature along its mode, and was relaxed to both sides. The energies of the other sites and tops are r²SCAN's single points at structures that the potential relaxed, and so are too high, and can lie over the converged saddle. The chain's neighbours and jumps are all the potential's, and its sample of places is spread evenly over the potential's ranking.", "lab_check": "This sort of case hasn't been checked against measurements. For H in metallic glasses, the same calculation mostly gave barriers that were too high, by 30 to 80%, and too low a D.", "known_errors": "Six cells with H, O or F were repeated in r²SCAN in four ways: on a 3×3×3 mesh, at 600 eV with more exact PAW files, relaxed on the final settings, and in a second program (our DFT code). The activation energy of diffusion moved by at most 0.08 eV or 6%, and the solution energy by at most 0.03 eV or 14% for H, and 0.11 eV or 3% for O and F. The search can err by more. A harder map, from another seed, changed neither energy in three cells with H. In six with O or F it left the solution energy alone, and changed the activation energy by −7 to +3%, or once by −13% through a fall of the glass's own. In three with Cl it moved the solution energy by −0.9 to +0.2 eV (up to 70%), and the activation energy by −8 to +39%. Relaxing four more sites in DFT gave a lower total energy in 2 of 12 cells with O or F, by 8 and 24% of the activation energy, perhaps through falls of the glass's own. No other guest had these tests. They came before a further search, with the guest in each host atom's place, which a cell names if it had it. Between the cells of one glass, the activation energy of diffusion has a standard deviation of about 15%. The solution energy's is 0.06 eV for H in alloys and 0.2 eV in nitrides and carbides (of a typical 0.4 eV), 0.2 to 0.3 eV for N, O and F (about 10%), 0.3 to 0.4 eV for B, C and Cl (35 to 50%), and 0.2, 0.45 and 0.7 eV for He, S and Ar (about 20%). Br's is 0.7 eV, as large as its typical value. A smaller difference between two hosts may be chance.", "the_host": {"cells": "3 periodic cells with no surface, chosen from four or five for a low energy and no strong Bragg peak, though so small a cell can be partly ordered or demixed. Learned potentials quenched them from the melt (NEP89, under 1 GPa, at about 200 and 600 K/ps; PET-MAD-S 1.6 at about 1000 K/ps), with springs to keep hot anions from pairing. The learned PET-MAD-S 1.6 annealed each briefly and kept whichever of 550 or more local disturbances, swaps of unlike atoms among them, lowered it, and r²SCAN relaxed it to about zero stress, in our DFT code, which also gave its density and modulus. Such a glass can still settle further, and a deposited film can be more porous, less pure or crystalline.", "atoms_in_a_cell": {"N": 20, "W": 80}, "density_g_cm3": 17.42, "rough_bulk_modulus_GPa": 300.0}, "definitions": "The guest is one added, neutral atom in a cell of fixed size. No atom is taken out, so a slow reaction with the film could end lower. Its solution energy is that of the lowest site found, over the glass and one atom's share of F₂ gas, in the same method. The activation energy of permeation is that of the highest saddle on the lowest chain of hops found that repeats without end, in whichever direction is easiest, from the same zero, and can be negative. That of diffusion is the difference of the two. Both are for a dilute guest that has found the lowest site, with no pores, surfaces or other guests, and none of the three includes vibrations. A chain restores the glass once in each period, so any easier way that leaves it changed, as by trading places with its atoms, is missed. Sites at which the potential shows that the glass has had a fall of its own aren't used. Where DFT still finds that the glass's moves at the site or the saddle lower it without the guest, that energy counts from the lower glass. The guest's own damage can hide such a fall, and none is taken out of the total energies of the chain and the other places. Vibrations are the guest's own, harmonic, with the host held, and at the saddle the two highest count. All three can be real there, since the unstable mode also moves the host. A zero-point term is to be added to its energy. D can be off by several orders of magnitude, and by most when cold. It's the chain's mean squared jump times the quantum harmonic rate from the lowest site over the highest saddle, with no tunnelling, no other sites filled and no other saddles. Its mean over the cells is geometric. A partial volume comes from the rise in pressure and the host's rough bulk modulus, and so does the estimated change at a relaxed volume, which isn't included in any value. Neighbours are at most 15% farther than the nearest atom, or 28% once each distance is divided by the sum of the two covalent radii. atoms_near gives the x, y and z from the guest, in Å, of the atoms within 3.4 Å. Charges are Bader's.", "means_over_the_cells": {"solution_energy_eV": {"r²SCAN": -2.41, "PBEsol": -2.06, "RPBE": -1.74}, "activation_energy_of_permeation_eV": {"PBEsol": 0.42, "RPBE": 0.61}, "activation_energy_of_diffusion_eV": {"r²SCAN": 2.49, "PBEsol": 2.48, "RPBE": 2.35}, "zero-point_terms_eV": {"r²SCAN": {"solution_energy": 0.03, "activation_energy_of_permeation": 0.02, "activation_energy_of_diffusion": -0.01}}, "log10_of_D_in_m²_per_s": {"25 °C": {"r²SCAN": -48.7, "PBEsol": -48.5, "RPBE": -46.4, "spread": 2.4}, "100 °C": {"r²SCAN": -40.3, "PBEsol": -40.0, "RPBE": -38.4, "spread": 1.9}, "400 °C": {"r²SCAN": -25.3, "PBEsol": -25.1, "RPBE": -24.2, "spread": 1.0}}, "log10_of_the_ideal_gas's_pressure_in_bar_that_half_fills_the_lowest_site": {"25 °C": {"r²SCAN": -71.9, "PBEsol": -60.1, "RPBE": -49.5, "spread": 22.3}, "100 °C": {"r²SCAN": -55.6, "PBEsol": -46.2, "RPBE": -37.8, "spread": 17.9}, "400 °C": {"r²SCAN": -27.0, "PBEsol": -21.8, "RPBE": -17.1, "spread": 9.9}}}, "methods_agree_on_the_sign_of": {"solution_energy": true, "activation_energy_of_permeation": true}, "methods'_spread_as_a_%_of_the_activation_energy_of_diffusion": 6, "by_cell": {"cell 1": {"search": "On the potential, 220 starts, 100 shakes of the lower sites and 691 rough paths gave sites at 114 places over 1 Å apart, and 33 saddles. No saddles were found to join 13 of the paths that were refined, which count by their highest points. In its further search for the lowest site, 802 starts had the guest in a host atom's place, and that atom in a hole beside it.", "solution_energy_eV": {"r²SCAN": -2.31, "PBEsol": -1.81, "RPBE": -1.73}, "activation_energy_of_permeation_eV": {"PBEsol": 0.68, "RPBE": 0.78}, "activation_energy_of_diffusion_eV": {"r²SCAN": 2.61, "PBEsol": 2.49, "RPBE": 2.52}, "r²SCAN": {"lowest_site": {"neighbours_Å": "W 2.11, W 2.12, W 2.27", "charge_e": -0.77, "cell's_moment_μB": {"with_the_guest": 0.0, "glass_alone": 0.0}, "wavenumbers_per_cm": "215, 384, 427", "partial_volume_Å³": 13.2, "estimated_change_at_a_relaxed_volume_eV": -0.24, "host's_largest_move_Å": "N 1.60", "without_the_guest": "the glass relaxes to another state, at +0.68 eV on the searches' settings", "atoms_near": "W 1.60 -1.36 0.23; W 0.96 0.76 -1.73; W -1.14 -1.96 0.02; N -1.94 1.48 0.46; N 0.22 -1.97 1.59; N 0.60 1.02 2.47; W -1.44 1.14 2.26; W 1.26 2.49 1.09; W -0.74 -1.39 -2.98; W -2.59 1.74 -1.33"}, "highest_saddle": {"neighbours_Å": "W 2.05, W 2.07, W 2.50", "charge_e": -0.81, "cell's_moment_μB": {"with_the_guest": 0.0, "glass_alone": 0.0}, "wavenumbers_per_cm": "131i, 264, 552", "partial_volume_Å³": 14.1, "estimated_change_at_a_relaxed_volume_eV": -0.26, "host's_largest_move_Å": "W 0.92", "without_the_guest": "the glass relaxes back", "atoms_near": "W 1.79 0.89 -0.47; W -1.01 -1.77 -0.35; N -2.40 0.10 0.07; W 0.29 1.79 1.73; W -1.74 1.17 -1.64; W 0.90 -1.78 1.77; W -2.12 -0.82 2.08; W -0.37 3.17 -0.29; W -2.35 1.93 1.18; W 1.10 -2.65 -1.60; N 1.88 0.74 -2.66"}, "total_energies_over_the_lowest_site's_on_the_searches'_settings_eV": {"an_even_sample_of_the_places": [["1 N, 3 W", 1.7], ["1 N, 5 W", 1.97], ["3 W", 2.13], ["1 N, 5 W", 2.48], ["1 N, 4 W", 2.98], ["4 W", 2.63], ["1 N, 4 W", 3.04], ["2 N, 4 W", 3.27], ["5 W", 3.37], ["6 W", 3.99]], "one_period_of_the_chain": [{"from": "5 W", "site_eV": 2.64, "jump_Å": 2.2, "through": "1 N, 4 W", "converged_saddle_eV": 2.59}, {"from": "4 W", "site_eV": 2.14, "jump_Å": 1.9, "through": "1 N, 5 W", "top_eV": 2.49}, {"from": "1 N, 5 W", "site_eV": 1.74, "jump_Å": 0.3, "through": "1 N, 5 W", "top_eV": 1.71}, {"from": "1 N, 4 W", "site_eV": 1.56, "jump_Å": 1.0, "through": "1 N, 4 W", "top_eV": 1.72}, {"from": "4 W", "site_eV": 1.65, "jump_Å": 2.7, "through": "2 N, 4 W", "rough_path's_top_eV": 2.57}, {"from": "2 N, 4 W", "site_eV": 1.37, "jump_Å": 1.7, "through": "3 N, 5 W", "top_eV": 2.7}, {"from": "1 N, 5 W", "site_eV": 2.48, "jump_Å": 3.5, "through": "1 N, 3 W", "rough_path's_top_eV": 2.89}, {"from": "4 W", "site_eV": 1.94, "jump_Å": 1.2, "through": "4 W", "top_eV": 2.56}, {"from": "4 W", "site_eV": 2.02, "jump_Å": 1.7, "saddle": "none on the potential"}, {"from": "5 W", "site_eV": 2.52, "jump_Å": 0.3, "through": "5 W", "top_eV": 2.56}]}}}, "cell 2": {"search": "On the potential, 220 starts, 100 shakes of the lower sites and 368 rough paths gave sites at 103 places over 1 Å apart, and 26 saddles. No saddles were found to join 6 of the paths that were refined, which count by their highest points. In its further search for the lowest site, 809 starts had the guest in a host atom's place, and that atom in a hole beside it.", "solution_energy_eV": {"r²SCAN": -2.2, "PBEsol": -1.82, "RPBE": -1.53}, "activation_energy_of_permeation_eV": {"PBEsol": 0.48, "RPBE": 0.61}, "activation_energy_of_diffusion_eV": {"r²SCAN": 2.27, "PBEsol": 2.31, "RPBE": 2.14}, "r²SCAN": {"lowest_site": {"neighbours_Å": "W 2.08, W 2.10, W 2.24", "charge_e": -0.79, "cell's_moment_μB": {"with_the_guest": 0.0, "glass_alone": 0.0}, "wavenumbers_per_cm": "184, 389, 473", "partial_volume_Å³": 8.3, "estimated_change_at_a_relaxed_volume_eV": -0.18, "host's_largest_move_Å": "W 1.63", "without_the_guest": "the glass relaxes to another state, at -0.07 eV on the searches' settings", "atoms_near": "W 1.74 -1.12 -0.23; W 0.37 1.24 1.66; W -1.21 1.73 -0.74; N -1.52 -0.04 -1.99; N 1.30 -0.43 -2.15; N 2.25 0.32 1.19; W -2.48 -1.13 -0.54; W -2.35 1.04 1.69; W 0.20 -3.18 0.22; W 2.47 1.25 -1.66; W 0.02 0.75 -3.20"}, "highest_saddle": {"neighbours_Å": "W 2.03, W 2.05, W 2.38", "charge_e": -0.81, "cell's_moment_μB": {"with_the_guest": 0.0, "glass_alone": 0.0}, "wavenumbers_per_cm": "169i, 215, 573", "partial_volume_Å³": 13.7, "estimated_change_at_a_relaxed_volume_eV": -0.26, "host's_largest_move_Å": "W 0.75", "without_the_guest": "the glass relaxes back", "atoms_near": "W -0.57 -1.91 0.37; W 0.24 1.50 -1.38; W 1.86 -0.10 1.48; N 1.75 1.68 0.29; W -0.61 -0.52 2.67; W 0.22 2.48 1.41; W -2.65 1.47 0.22; W -0.33 -2.24 -2.33; W -2.39 -0.41 -2.23; W 1.99 -0.64 -2.66; N -3.33 -0.40 -0.42"}, "total_energies_over_the_lowest_site's_on_the_searches'_settings_eV": {"an_even_sample_of_the_places": [["4 W", 1.02], ["1 N, 4 W", 1.71], ["1 N, 5 W", 1.85], ["4 W", 2.32], ["4 W", 2.6], ["4 W", 2.84], ["1 N, 5 W", 3.0], ["5 W", 3.41], ["4 W", 3.85], ["1 N, 4 W", 4.55]], "one_period_of_the_chain": [{"from": "5 W", "site_eV": 1.6, "jump_Å": 2.6, "through": "4 W", "converged_saddle_eV": 2.39}, {"from": "1 N, 5 W", "site_eV": 1.85, "jump_Å": 1.8, "through": "5 W", "top_eV": 2.42}, {"from": "1 N, 4 W", "site_eV": 2.13, "jump_Å": 0.9, "through": "2 N, 6 W", "top_eV": 2.57}, {"from": "2 N, 5 W", "site_eV": 2.52, "jump_Å": 2.1, "through": "1 N, 3 W", "top_eV": 2.65}, {"from": "2 N, 4 W", "site_eV": 1.31, "jump_Å": 0.2, "saddle": "none on the potential"}, {"from": "2 N, 5 W", "site_eV": 1.27, "jump_Å": 2.0, "through": "3 N, 4 W", "rough_path's_top_eV": 2.51}, {"from": "1 N, 3 W", "site_eV": 1.91, "jump_Å": 1.3, "through": "2 N, 5 W", "top_eV": 2.43}, {"from": "2 N, 4 W", "site_eV": 1.53, "jump_Å": 2.5, "through": "2 N, 4 W", "rough_path's_top_eV": 1.73}, {"from": "3 W", "site_eV": 0.42, "jump_Å": 1.5, "through": "3 W", "top_eV": 0.85}, {"from": "1 N, 3 W", "site_eV": 0.76, "jump_Å": 2.1, "through": "4 W", "top_eV": 1.25}, {"from": "4 W", "site_eV": 1.35, "jump_Å": 1.2, "through": "1 N, 3 W", "top_eV": 1.45}, {"from": "2 N, 4 W", "site_eV": 1.13, "jump_Å": 0.4, "saddle": "none on the potential"}, {"from": "1 N, 4 W", "site_eV": 0.58, "jump_Å": 2.1, "through": "2 N, 6 W", "top_eV": 2.52}, {"from": "1 N, 4 W", "site_eV": 1.61, "jump_Å": 1.5, "through": "1 N, 3 W", "top_eV": 2.18}, {"from": "1 N, 3 W", "site_eV": 2.13, "jump_Å": 1.0, "through": "1 N, 3 W", "top_eV": 2.19}]}}}, "cell 3": {"search": "On the potential, 220 starts, 100 shakes of the lower sites and 456 rough paths gave sites at 114 places over 1 Å apart, and 53 saddles. No saddles were found to join 23 of the paths that were refined, which count by their highest points. In its further search for the lowest site, 803 starts had the guest in a host atom's place, and that atom in a hole beside it.", "solution_energy_eV": {"r²SCAN": -2.71, "PBEsol": -2.53, "RPBE": -1.97}, "activation_energy_of_permeation_eV": {"RPBE": 0.44}, "activation_energy_of_diffusion_eV": {"r²SCAN": 2.61, "PBEsol": 2.63, "RPBE": 2.4}, "r²SCAN": {"lowest_site": {"neighbours_Å": "W 2.12, W 2.17, W 2.28", "charge_e": -0.76, "cell's_moment_μB": {"with_the_guest": 0.0, "glass_alone": 0.0}, "wavenumbers_per_cm": "275, 355, 406", "partial_volume_Å³": 2.1, "estimated_change_at_a_relaxed_volume_eV": -0.02, "host's_largest_move_Å": "N 1.46", "without_the_guest": "the glass relaxes to another state, at +0.30 eV on the searches' settings", "atoms_near": "W -1.60 -0.57 1.27; W -1.18 -0.38 -1.79; W 1.44 -1.74 0.31; N 0.26 -1.85 -1.56; N -1.47 1.66 -1.58; N 1.74 1.25 -1.68; N 0.24 1.23 2.45; N 0.23 2.78 0.20; W 1.60 -0.14 2.42; W 1.68 -0.60 -2.50; W -1.04 2.57 1.71; W 3.15 0.97 -0.18; W -3.14 1.01 -0.42"}, "highest_saddle": {"neighbours_Å": "W 2.03, W 2.11, W 2.12, W 2.58", "charge_e": -0.82, "cell's_moment_μB": {"with_the_guest": 0.0, "glass_alone": 0.0}, "wavenumbers_per_cm": "40i, 367, 561", "partial_volume_Å³": 10.8, "estimated_change_at_a_relaxed_volume_eV": -0.17, "host's_largest_move_Å": "W 0.38", "without_the_guest": "the glass relaxes back", "atoms_near": "W 1.22 -1.61 0.21; W -1.17 1.54 0.85; W 1.21 0.88 -1.50; W -2.36 -0.32 -0.99; N 2.63 -0.11 -0.05; W -1.26 -1.38 2.08; W 0.55 0.47 2.72; W -1.05 2.30 -1.96"}, "total_energies_over_the_lowest_site's_on_the_searches'_settings_eV": {"an_even_sample_of_the_places": [["4 W", 0.73], ["4 W", 1.71], ["2 N, 3 W", 2.18], ["1 N, 4 W", 1.99], ["5 W", 2.46], ["4 W", 3.07], ["4 W", 3.25], ["1 N, 5 W", 3.5], ["4 W", 3.76], ["4 W", 4.36]], "one_period_of_the_chain": [{"from": "1 N, 4 W", "site_eV": 1.93, "jump_Å": 3.3, "through": "3 W", "converged_saddle_eV": 2.43}, {"from": "4 W", "site_eV": 1.09, "jump_Å": 1.6, "through": "3 W", "top_eV": 1.67}, {"from": "5 W", "site_eV": 1.75, "jump_Å": 2.2, "through": "3 W", "rough_path's_top_eV": 1.89}, {"from": "1 N, 4 W", "site_eV": 1.18, "jump_Å": 2.2, "through": "1 N, 5 W", "rough_path's_top_eV": 1.85}, {"from": "2 N, 4 W", "site_eV": 1.76, "jump_Å": 1.2, "through": "4 W", "top_eV": 2.16}, {"from": "1 N, 2 W", "site_eV": 0.91, "jump_Å": 0.9, "through": "1 N, 4 W", "top_eV": 0.91}, {"from": "1 N, 3 W", "site_eV": 1.12, "jump_Å": 1.8, "through": "1 N, 2 W", "rough_path's_top_eV": 2.6}, {"from": "2 N, 3 W", "site_eV": 1.74, "jump_Å": 1.9, "through": "1 N, 3 W", "top_eV": 2.01}, {"from": "3 W", "site_eV": 0.6, "jump_Å": 1.1, "through": "2 N, 3 W", "top_eV": 1.28}, {"from": "4 W", "site_eV": 0.45, "jump_Å": 3.6, "through": "3 W", "rough_path's_top_eV": 2.59}, {"from": "3 W", "site_eV": 1.37, "jump_Å": 2.7, "through": "1 N, 5 W", "top_eV": 2.59}, {"from": "4 W", "site_eV": 2.07, "jump_Å": 3.3, "through": "1 N, 4 W", "converged_saddle_eV": 2.31}, {"from": "1 N, 5 W", "site_eV": 2.13, "jump_Å": 1.2, "through": "5 W", "top_eV": 2.15}, {"from": "4 W", "site_eV": 1.54, "jump_Å": 2.2, "saddle": "none on the potential"}]}}}}, "doubts": ["Some of these results are doubtful; see the notes after them."], "notes_on_the_results": {"doubts": ["In cell 1, at the lowest site one of the host's N atoms has moved 1.6 Å, to another place. The search can miss lower sites of that sort, and the way to this one wasn't calculated.", "In cell 2, some or all of the glass's moves at the lowest site lead, without the guest, to a state 0.18 eV lower in r²SCAN. That energy counts from the lower glass, and the values that rest on it are unsure by as much.", "In cell 2, at the lowest site one of the host's W atoms has moved 1.6 Å, to another place. The search can miss lower sites of that sort, and the way to this one wasn't calculated.", "In cell 3, the guest at another site set off a fall of the glass's own, of 0.59 eV in r²SCAN on the searches' settings, so this cell isn't fully settled. Counted from that lower glass, the site was less deep. That glass's own saddles weren't calculated, so the activation energies are unsure by about as much as the fall."]}, "run_times": ["r²SCAN relaxation of the glass alone, in VASP, 3 runs (100 atoms): 250 to 698 s each on 16 vCPUs (AMD EPYC, Intel Xeon).", "a map of the guest's sites and hops on the learned potential PET-MAD-S 1.6, 3 runs (101 atoms): 2,297 to 6,712 s each on 32 vCPUs (AMD EPYC, Intel Xeon).", "r²SCAN single points, relaxations and vibrations at the guest's sites, in VASP, 5 runs (101 atoms): 616 to 2,375 s each on 32 vCPUs (AMD EPYC, Intel Xeon).", "final r²SCAN single point without spin, in VASP, 10 runs (100 to 101 atoms): 711 to 1,414 s each on 32 vCPUs (AMD EPYC, Intel Xeon).", "final r²SCAN single point with spin, in VASP, 3 runs (100 atoms): 1,905 to 3,419 s each on 32 vCPUs (AMD EPYC, Intel Xeon).", "r²SCAN single points with and without spin, in VASP, 7 runs (100 to 101 atoms): 465 to 808 s each on 16 vCPUs (AMD EPYC, Intel Xeon).", "final PBEsol single point without spin, in VASP, 10 runs (100 to 101 atoms): 385 to 797 s each on 32 vCPUs (AMD EPYC, Intel Xeon).", "final RPBE single point without spin, in VASP, 10 runs (100 to 101 atoms): 572 to 1,082 s each on 32 vCPUs (AMD EPYC, Intel Xeon).", "r²SCAN relaxation of the glass with its guest taken out, in VASP, 7 runs (100 atoms): 567 to 976 s each on 16 vCPUs (AMD EPYC, Intel Xeon).", "r²SCAN single points, saddles and vibrations along the guest's chains of hops, in VASP, 3 runs (101 atoms): 4,039 to 15,850 s each on 32 vCPUs (Intel Xeon).", "the guest in the host's atoms' places, on the learned potential PET-MAD-S 1.6, 3 runs (101 atoms): 867 to 1,096 s each on 32 vCPUs (AMD EPYC).", "r²SCAN single points of the guest's gas or crystal, in VASP (2 atoms): 250 s on 16 vCPUs (Intel Xeon).", "PBEsol single points of the guest's gas or crystal, in VASP (2 atoms): 228 s on 16 vCPUs (AMD EPYC).", "RPBE single points of the guest's gas or crystal, in VASP (2 atoms): 241 s on 16 vCPUs (AMD EPYC)."]}